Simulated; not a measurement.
{"formula": "Mg2Si5N8", "space_group": "Cc", "property": "electronic permittivity and Born charges", "method": {"name": "HSE06 perturbation theory, with the ions held, on the structure from r²SCAN", "program": "dft", "known_error": "In our tests of HSE06 on 19 crystals without moments, the electronic permittivity was typically 2% from the measured one, and at worst 35% too low."}, "notes": ["Those differ slightly, which adds to the error of any difference between the runs, and can by itself fail a check.", "The indices and the reflectance, at normal incidence, hold well below the gap and above the vibrations, and the polarisability is by Clausius and Mossotti's relation. A single permittivity is a mean over directions, and the single index and the reflectance follow from the mean electronic permittivity. The principal indices are listed lowest first, and the birefringence is their spread.", "Tensors have x along a and y in the plane of a and b, and a Born tensor is that of the atom at its site's listed position, with a row for each direction of the field. An element's sites are numbered in the structure's order.", "The structure's stability wasn't tested in HSE06.", "The remaining notes are on the crystal's structure and ground state.", "The gap in r²SCAN is typically 20 to 30% too narrow, by our tests."], "caution": "Some of these results are doubtful; see the notes after them.", "values": {"electronic_permittivity": 3.82, "refractive_index": 1.95, "principal_refractive_indices": [1.932, 1.961, 1.969], "birefringence": 0.037, "reflectance_below_the_gap": 0.104, "electronic_polarisability_Å3_per_formula_unit": 19.5, "electronic_permittivity_tensor": [[3.87, 0, -0.01], [0, 3.73, 0], [-0.01, 0, 3.85]], "born_charges_e": [{"site": "Mg1", "mean": 2.1, "tensor": [[2.01, 0.05, 0.08], [0, 2.1, -0.09], [0.04, -0.01, 2.18]]}, {"site": "Mg2", "mean": 2.04, "tensor": [[1.91, 0.05, 0.04], [0.11, 2.1, 0.12], [0.04, 0.04, 2.12]]}, {"site": "Si1", "mean": 3.04, "tensor": [[3.44, 0.02, -0.06], [-0.02, 2.52, 0], [-0.15, 0.04, 3.16]]}, {"site": "Si2", "mean": 3.26, "tensor": [[3.14, -0.09, 0.03], [-0.05, 3.16, 0.03], [0.22, 0.14, 3.47]]}, {"site": "Si3", "mean": 3.18, "tensor": [[3.41, 0.01, 0.03], [0.25, 3.09, 0.1], [0.02, 0.06, 3.05]]}, {"site": "Si4", "mean": 3.17, "tensor": [[3.34, 0.02, -0.02], [0.24, 3.22, 0.06], [-0.09, 0.06, 2.96]]}, {"site": "Si5", "mean": 3.2, "tensor": [[3.33, -0.27, -0.1], [-0.44, 2.96, -0.26], [-0.04, -0.26, 3.3]]}, {"site": "N1", "mean": -2.47, "tensor": [[-2.85, 0.33, -0.33], [0.16, -2.03, 0.4], [-0.34, 0.56, -2.53]]}, {"site": "N2", "mean": -2.47, "tensor": [[-3.2, -0.18, 0.03], [-0.21, -2.1, 0.32], [-0.05, 0.27, -2.1]]}, {"site": "N3", "mean": -2.52, "tensor": [[-2.45, 0.39, 0.47], [0.56, -2.69, 0.2], [0.47, 0.29, -2.43]]}, {"site": "N4", "mean": -2.54, "tensor": [[-2.34, -0.52, 0.51], [-0.66, -2.79, -0.35], [0.54, -0.33, -2.48]]}, {"site": "N5", "mean": -2.55, "tensor": [[-1.99, -0.57, -0.06], [-0.58, -2.68, -0.12], [-0.11, -0.21, -2.96]]}, {"site": "N6", "mean": -2.55, "tensor": [[-2.06, 0.46, -0.02], [0.51, -2.66, 0.04], [-0.03, -0.19, -2.93]]}, {"site": "N7", "mean": -2.42, "tensor": [[-2.96, -0.2, -0.12], [-0.2, -2.17, 0.36], [-0.13, 0.35, -2.14]]}, {"site": "N8", "mean": -2.48, "tensor": [[-2.73, 0.24, -0.5], [0.1, -2.04, 0.45], [-0.38, 0.53, -2.67]]}]}, "structure": {"cell": {"a": 14.104, "b": 5.356, "c": 9.542, "beta": 110.98}, "sites": [["Mg", "4a", 0, 0.2368, 0], ["Mg", "4a", 0.0514, 0.2595, 0.6291], ["Si", "4a", 0.0288, 0.2249, 0.3183], ["Si", "4a", 0.2192, 0.0047, 0.0171], ["Si", "4a", 0.2253, 0.3119, 0.271], ["Si", "4a", 0.3319, 0.1856, 0.823], ["Si", "4a", 0.3348, 0.4938, 0.5812], ["N", "4a", 0.0937, 0.0455, 0.4749], ["N", "4a", 0.1007, 0.3964, 0.2335], ["N", "4a", 0.2461, 0.0152, 0.3549], ["N", "4a", 0.2585, 0.2783, 0.1142], ["N", "4a", 0.2898, 0.2257, 0.6319], ["N", "4a", 0.3165, 0.4858, 0.891], ["N", "4a", 0.4561, 0.0886, 0.8958], ["N", "4a", 0.4628, 0.4819, 0.6742]], "relaxed_in": "r²SCAN", "starting_structure": "a calculated one from the Open Quantum Materials Database"}, "ground_state": {"method": "r²SCAN", "program": "dft", "energy_above_hull_meV_per_atom": 56, "magnetic_order": "none"}, "notes_on_the_results": {"notes": ["The field's k-mesh was a little too coarse. So HSE06's response is corrected by two thirds of the change that r²SCAN shows from that mesh to a converged one, since HSE06's electronic permittivity changed by about that share in our tests. Uncorrected, the mean electronic permittivity is 3.80."]}, "run_times": {"this_property": ["HSE06 single point (30 atoms, 12 k-points): 23 s on 16 vCPUs (AMD EPYC).", "HSE06 DFPT permittivity and Born charges with their ground state (30 atoms, 12 k-points): 15 min on 16 vCPUs (AMD EPYC).", "r²SCAN DFPT permittivity and Born charges with their ground state (30 atoms, 12 k-points): 60 s on 16 vCPUs (AMD EPYC).", "r²SCAN DFPT permittivity and Born charges with their ground state (30 atoms, 30 k-points, further k-points of its own for the field's response): 28 s on 16 vCPUs (AMD EPYC).", "Together these used 4.4 vCPU-hours."]}}